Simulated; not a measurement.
{"reaction": "HfCp(NMe2)3 → Hf(NMe2)3 + Cp", "what": "Loss of Cp from (cyclopentadienyl)tris(dimethylamido)hafnium as a radical, in the gas", "ligands": {"Cp": "cyclopentadienyl", "NMe2": "dimethylamido"}, "about": "Each species is calculated as one uncharged molecule in vacuum, in its lowest form found, whatever its form in a real solid, liquid or vapour. Molecules are chosen to fill series, and some have never been made.", "series": ["Loss of Cp from MCp(NMe2)3 as a radical, in the gas", "Loss of X from Hf(NMe2)3X as a radical, in the gas"], "method": {"program": "The DFT code, in Gaussian basis sets, with all electrons and scalar relativity (X2C).", "structures": "Shapes, conformers and spins were searched with the learned potential OrbMol-v2. The lowest few of each spin were then relaxed in PBE0-D3(BJ), which also gave the harmonic vibrations. That used x2c-TZVPPall on C and H, and the energies' basis on other atoms.", "energies": "Single points on those structures, each with a search for lower electronic states, in x2c-TZVPPall (quadruple zeta from K on) with added diffuse functions, and with no counterpoise correction. Open shells are unrestricted, and so is a singlet where that lowers it. Each species has the spin that is lowest in ωB97M-V, which is the main method. ωB97M(2) is a double hybrid. Its second-order term can fail badly for a partly filled d shell, above all in the first row.", "CCSD(T)": "On restricted Hartree–Fock orbitals, in x2c-TZVPPall, plus MP2's change on going to x2c-QZVPPall with added diffuse functions. Hf to Hg instead have cc-pwCVTZ-PP and cc-pwCVQZ-PP, with core potentials. The valence is correlated, with any shells just under it, and the rest is frozen. It isn't extrapolated to a complete basis.", "thermal_terms": "An ideal gas at 1 bar, of rigid rotors with PBE0-D3(BJ)'s unscaled harmonic vibrations. The entropy of modes under about 100 cm⁻¹ is damped by Grimme's formula. Only one conformer counts, so entropies and free energies of floppy molecules are rough. All the methods share these terms, and the spin–orbit shift.", "charges_and_bond_orders": "Intrinsic charges and spin populations come from the DFT code's own form of intrinsic atomic orbitals, and bond orders are Wiberg–Mayer indices in similar orbitals.", "spin_orbit_coupling": "Its shift is that of self-consistent two-component PBE0, in a triple-zeta basis with spin–orbit core potentials on heavy atoms. A light degenerate radical has its first-order lowering instead, and a free F, Cl or Br atom has its hydride's shift plus that lowering (an atom's from the DFT code's built-in PBE atom)."}, "check_against_measurements": "This reaction counts as unchecked, as the check had too few cases like it. On 30 measured transition metals' bond enthalpies (nearly all to F, Cl or methyl, and none of them to Zr or Hf), ωB97M-V is off by a mean of 18 kJ/mol (4.8%), and passes the marks that were set beforehand.", "check_of_the_search": "Of 139 random reactions that were searched again, with 2.5 times the effort and other random starts, 0 of 263 species and 2 of 32 saddles came out over 4 kJ/mol lower. The largest fall in a barrier was 41 kJ/mol (13%). The reaction enthalpies moved by a mean of 0.1 kJ/mol (0.04%). That leaves out 1 whose repeat hadn't ended.", "products_less_reactants": {"enthalpy_at_298_K_kJ_per_mol": {"ωB97M-V": 430.2, "PBE0-D3(BJ)": 406.7, "r²SCAN-D4": 395.7, "ωB97M(2)": 439.6, "CCSD(T)": 426.4}, "agreement": "The 5 values agree on its sign. They span 44 kJ/mol, or 10% of ωB97M-V's.", "its_parts_kJ_per_mol": {"ωB97M-V electronic energy": 443.6, "spin–orbit shift": -0.3, "PBE0-D3(BJ) zero-point energy": -17.4, "heating to 298 K": 4.2}, "PBE0-D3(BJ)_entropy_at_298_K_J_per_mol_K": 210, "ωB97M-V_Gibbs_energy_at_1_bar_kJ_per_mol": {"298 K": 368, "500 K": 326, "700 K": 284}, "D3(BJ)_dispersion's_part_of_PBE0's_value_kJ_per_mol": 30.0}, "the_broken_bond_in_PBE0-D3(BJ)": {"ligand": "Cp", "binds": "by 5 of its 5 possible donor atoms", "distances_Å": {"Hf–C": [2.515, 2.531, 2.541, 2.555, 2.555]}, "sum_of_those_bonds'_orders": 1.02, "ligand's_intrinsic_charge_e": -0.39, "ligand's_Bader_charge_e": -0.59, "electronic_energy_to_part_the_unrelaxed_fragments_kJ_per_mol": 475, "their_relaxation_afterwards_kJ_per_mol": {"the rest": -39, "the ligand": -16}}, "ceilings_on_the_rate": {"method": "A rough ceiling, as no path was searched: the equilibrium constant, times the rate at which the two products would rejoin if every collision of hard spheres 5 Å across did so, and at most kT/h. A barrier to rejoining, a change of spin or the need to line up makes the real rate lower, perhaps by powers of ten. It's the forward rate alone, in the high-pressure limit, so a small molecule at a reactor's pressure can be far slower, and a surface far faster. The rates aren't checked against measurements, and an error of 10 kJ/mol changes one 8-fold at 300 °C. The methods share their entropies, whose error can be tenfold too, and isn't in the spread.", "200 °C": {"log10_of_the_rate_per_s": {"PBE0-D3(BJ)": -24.2, "r²SCAN-D4": -23.0, "ωB97M(2)": -27.9, "CCSD(T)": -26.4}, "spread_across_methods_in_powers_of_ten": 4.8, "in_ωB97M-V": {"set_by": "the products' parting", "ΔH_kJ_per_mol": 429, "log10_of_the_prefactor_of_exp(−ΔH/RT)_per_s": 20.6}}, "300 °C": {"log10_of_the_rate_per_s": {"PBE0-D3(BJ)": -16.5, "r²SCAN-D4": -15.5, "ωB97M(2)": -19.5, "CCSD(T)": -18.3}, "spread_across_methods_in_powers_of_ten": 4.0, "in_ωB97M-V": {"set_by": "the products' parting", "ΔH_kJ_per_mol": 429, "log10_of_the_prefactor_of_exp(−ΔH/RT)_per_s": 20.5}}, "400 °C": {"log10_of_the_rate_per_s": {"PBE0-D3(BJ)": -11.0, "r²SCAN-D4": -10.2, "ωB97M(2)": -13.6, "CCSD(T)": -12.6}, "spread_across_methods_in_powers_of_ten": 3.4, "in_ωB97M-V": {"set_by": "the products' parting", "ΔH_kJ_per_mol": 428, "log10_of_the_prefactor_of_exp(−ΔH/RT)_per_s": 20.3}}}, "species": [{"species": "HfCp(NMe2)3", "name": "(cyclopentadienyl)tris(dimethylamido)hafnium", "formula": "C11H23HfN3", "spin": "singlet", "starts_relaxed": {"by the learned potential": 44, "by DFT, until clearly higher": 1}, "in_PBE0-D3(BJ)": {"bonds_to_the_centre": [{"ligand": "Cp", "count": 1, "binds": "by 5 of its 5 possible donor atoms", "distances_Å": {"Hf–C": [2.515, 2.531, 2.541, 2.555, 2.555]}, "sum_of_those_bonds'_orders": 1.02, "ligand's_intrinsic_charge_e": -0.39}, {"ligand": "NMe2", "count": 3, "distances_Å": {"Hf–N": 2.044}, "bond_order": 0.98, "relaxed_force_constant_N_per_m": 293, "ligand's_intrinsic_charge_e": -0.31}], "angles_degrees": {"Cp–Hf–N": [112, 116, 118], "N–Hf–N": [102, 103, 105]}, "centre's_charge_e": {"intrinsic": 1.34, "Bader": 2.39}, "dipole_moment_D": 0.19, "highest_filled_level_eV": -5.57, "orbital_gap_eV": 5.29, "zero_point_energy_kJ_per_mol": 862.3, "entropy_at_298_K_J_per_mol_K": 610, "strongest_harmonic_infrared_bands_[cm⁻¹,km/mol]": [[992, 345], [1286, 141], [2955, 401], [2964, 403], [2994, 210]], "atoms_Å": "Hf 0.000 0.000 0.000; C 1.591 1.993 -0.160; C 2.215 0.937 -0.863; C 1.432 0.645 -1.997; C 0.316 1.507 -1.988; C 0.419 2.345 -0.854; H 1.942 2.438 0.759; H 3.131 0.439 -0.586; H 1.637 -0.121 -2.729; H -0.480 1.530 -2.718; H -0.286 3.110 -0.569; C -0.023 -1.059 2.782; N 0.843 -0.414 1.815; C 2.146 -0.202 2.388; H 0.371 -2.041 3.083; H -0.124 -0.457 3.697; H -1.024 -1.212 2.374; H 2.816 0.292 1.687; H 2.092 0.417 3.296; H 2.616 -1.153 2.682; C -0.749 -1.980 -2.220; N -0.263 -1.824 -0.874; C 0.081 -3.098 -0.294; H -1.024 -1.017 -2.659; H 0.000 -2.445 -2.880; H -1.646 -2.616 -2.254; H 0.857 -3.615 -0.878; H 0.458 -2.973 0.722; H -0.790 -3.770 -0.252; C -2.194 1.663 1.295; N -1.924 0.501 0.488; C -3.140 -0.133 0.053; H -2.802 1.408 2.176; H -1.268 2.110 1.667; H -2.741 2.442 0.741; H -2.921 -1.028 -0.531; H -3.758 0.536 -0.567; H -3.764 -0.437 0.908"}}, {"species": "Hf(NMe2)3", "name": "tris(dimethylamido)hafnium", "formula": "C6H18HfN3", "spin": "doublet", "⟨S²⟩_in_ωB97M-V": 0.752, "starts_relaxed": {"by the learned potential": 32, "by DFT, until clearly higher": 1}, "in_PBE0-D3(BJ)": {"bonds_to_the_centre": [{"ligand": "NMe2", "count": 3, "distances_Å": {"Hf–N": 2.024}, "bond_order": 1.01, "relaxed_force_constant_N_per_m": 302, "ligand's_intrinsic_charge_e": -0.33}], "angles_degrees": {"N–Hf–N": [120]}, "centre's_charge_e": {"intrinsic": 0.98, "Bader": 1.86}, "centre's_intrinsic_spin_population": 1.04, "dipole_moment_D": 0.32, "highest_filled_level_eV": -4.0, "orbital_gap_eV": 3.04, "zero_point_energy_kJ_per_mol": 639.5, "entropy_at_298_K_J_per_mol_K": 534, "strongest_harmonic_infrared_bands_[cm⁻¹,km/mol]": [[984, 354], [1293, 151], [2971, 678], [3010, 225], [3069, 131]], "atoms_Å": "Hf 0.000 0.000 0.000; C 2.575 1.302 -0.858; N 1.780 0.101 -0.957; C 2.414 -0.897 -1.779; H 2.723 1.781 -1.837; H 3.569 1.097 -0.437; H 2.100 2.036 -0.198; H 3.382 -1.215 -1.366; H 2.600 -0.523 -2.796; H 1.783 -1.784 -1.875; C -2.120 1.656 1.350; N -0.992 1.705 0.450; C -0.739 3.041 -0.024; H -1.969 2.306 2.224; H -3.052 1.972 0.860; H -2.275 0.643 1.735; H 0.094 3.054 -0.732; H -1.612 3.456 -0.546; H -0.493 3.728 0.798; C -0.179 -3.003 0.102; N -0.945 -1.782 0.170; C -2.350 -2.036 0.350; H 0.892 -2.793 0.006; H -0.301 -3.609 1.011; H -0.474 -3.627 -0.754; H -2.553 -2.567 1.292; H -2.920 -1.104 0.363; H -2.756 -2.652 -0.465"}}, {"species": "Cp", "name": "cyclopentadienyl radical", "formula": "C5H5", "smiles": "[CH]1C=CC=C1", "spin": "doublet", "⟨S²⟩_in_ωB97M-V": 0.767}], "run_times": ["search over shapes, conformers and spins, with the learned potential OrbMol-v2, 3 runs (10 to 38 atoms): 20 to 651 s each on 4 vCPUs (AMD EPYC).", "PBE0-D3(BJ) relaxations and vibrations, in the DFT code, 2 runs (28 to 38 atoms): 367 to 470 s each on 16 vCPUs (AMD EPYC).", "single points in four functionals, with PBE0's charges and bond orders, in the DFT code, 2 runs (28 to 38 atoms): 224 to 234 s each on 16 vCPUs (AMD EPYC).", "PBE0-D3(BJ) relaxations and vibrations, in the DFT code (10 atoms): 28 s on 4 vCPUs (AMD EPYC).", "single points in four functionals, with PBE0's charges and bond orders, in the DFT code (10 atoms): 54 s on 4 vCPUs (AMD EPYC).", "PBE0 single points without and with spin–orbit coupling, in the DFT code (38 atoms): 16 s on 16 vCPUs (AMD EPYC).", "CCSD(T) in a triple-zeta basis, and MP2 in a quadruple-zeta one, in the DFT code (38 atoms): 158 s on one H200.", "PBE0 single points without and with spin–orbit coupling, in the DFT code (28 atoms): 122 s on 8 vCPUs (AMD EPYC).", "CCSD(T) in a triple-zeta basis, and MP2 in a quadruple-zeta one, in the DFT code (28 atoms): 174 s on one H100.", "PBE0 single points without and with spin–orbit coupling, in the DFT code (10 atoms): 14 s on 4 vCPUs (AMD EPYC).", "CCSD(T) in a triple-zeta basis, and MP2 in a quadruple-zeta one, in the DFT code (10 atoms): 66 s on 8 vCPUs (AMD EPYC).", "PBE0-D3(BJ) single points of the two unrelaxed fragments, in the DFT code (28 atoms): 14 s on 16 vCPUs (AMD EPYC)."]}